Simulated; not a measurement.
{"what": "The least recoil energy that knocks MoCl off a surface, as in sputtering and in the ion step of plasma atomic layer etching", "surface": "bare Mo(100), then modified (added Cl: 1 in the cell, or 1.3 per nm²)", "kick": "It's given to the group MoCl, led by its Mo, with ligands that it shared with its neighbours, along the outward normal. All its atoms get the same velocity, whereas a real collision usually hits one. Of a recoil of the Mo alone, only 73% would be the motion of the group as a whole, so its threshold could be quite different.", "series": "Other records change the material, its ending, the modifier, its coverage, the kicked atoms or the angle.", "method": "Born–Oppenheimer molecular dynamics in plane-wave PAW DFT, with r²SCAN in VASP, a cutoff of 400 eV and no dipole correction. It has a shifted 2×2 mesh, Gaussian smearing of 0.2 eV, whose free energy it follows, and the PAW files Cl and Mo.", "search": "The kicked atoms are given one common velocity, and the rest start still, at 0 K. Velocity Verlet moves them on VASP's forces, with no thermostat and a time step that keeps each move under about 0.1 Å. As bonds stretch, the electrons are solved again from spin-polarised starts, and a lower state is taken. A trial near the threshold then goes back to about where that state became the lower. The energy that it still gains is added to the outward motion of the kicked atoms and their ligands. A trial ends once the leading atom has turned back, or has come clear, with whatever it carries, by 2.5 Å more than the covalent radii's sum and at least 4 Å, or by 0.8 Å less once it's over the whole slab and pulled by under 0.2 eV/Å. One that does neither in 1.6 ps or 700 steps, or that nears the slab's next image, counts as not leaving. One that is clear counts as leaving if it has energy to spare. That is its kinetic energy along the normal, less the binding that remains and the numerical drift of the total energy, of which a hot molecule, or one with atoms that weren't kicked, is charged only its rise's share. The binding comes from the slab and the fragment calculated apart, each neutral and as it stands. Kicks are tried until one that takes it off and one that doesn't lie within 6%. That assumes that a stronger kick never does less, which can fail where the atom runs into others or can take them with it. Where that seemed likely, a weaker kick was tried too.", "limits": "This is one site and one direction, and counts only the first flight. What leaves is taken to be neutral, and the electrons stay in their lowest state that was found. Their total spin is free to change, which a real flight may be too quick for, and would then cost more. There are no vibrations, which would spread the threshold, and no spin–orbit coupling, which would lower it for a heavy open-shell atom. It isn't the ion energy at which sputtering begins, since an ion passes on only part of its energy, and that has to be turned outwards.", "check_against_measurements": "Three thresholds in r²SCAN were checked against electron-beam damage. A threshold's largest part is the energy to free an atom, which was checked by 24 elements' cohesive energies, without zero-point or spin–orbit terms. In r²SCAN those are a mean of 0.36 eV (6%) off, and the differences between elements 0.51 eV (25%), of which 94% have the right sign. The three thresholds meet the marks that were set beforehand, but those differences miss theirs, of 20%, so a comparison between elemental solids is rough. Mo's own cohesive energy is 5.70 eV, 16.5% under the measured one (Kittel, 2005). Its bonds to other elements weren't checked.", "slab": "Mo₅₆Cl, over 79 Å². The slab was cut from the bulk crystal, with 7 atomic layers. The lowest 2 are held at the bulk's places. The modified layer is the lowest, in r²SCAN+rVV10 in our DFT code, of those that learned potentials proposed after 4,849 trial structures. A plasma leaves a layer that is less ordered, and often thicker. Its lattice is r²SCAN+rVV10's, from our DFT code. Its free atoms were relaxed in r²SCAN in VASP, to a largest force of 0.04 eV/Å.", "threshold_in_r²SCAN": {"eV": 7.86, "between_eV": [7.803, 8.232], "found": "where the spare energy vanishes, by interpolation", "the_Mo_leaves_just_above_it_as": "MoCl", "ratio_to_the_frozen_removal_energy": 1.04}, "the_kicked_atoms": {"about": "In r²SCAN, before the kick. Bonds are judged by distance, up to 1.25 times the covalent radii's sum, but none is counted between a compound's cations, and only one for an H on a non-metal. Bader's charges scatter by about 0.1 e between like atoms.", "kicked_mass_Da": 131.4, "depth_of_the_Mo_under_the_highest_atom_Å": 2.11, "bonds_to_the_rest_Å": {"Mo–Mo": [2.45, 2.68, 2.71, 2.74, 2.85, 2.9, 3.12, 3.57, 3.61], "Cl–Mo": [2.5]}, "bonds_within_the_group_Å": {"Mo–Cl": [2.5]}, "Bader_charges_e": {"the_kicked_Mo": 0.19, "the_whole_group": -0.43, "mean_of_the_atoms_that_hold_it": {"Mo": 0.02}}}, "frozen_removal_energy": {"about": "The energy to take the kicked atoms far away with every atom frozen, theirs and the slab's, as single points on the r²SCAN structure. The slab and the free atoms are each neutral, and each the lowest that a few starting spins led to. The other methods start from r²SCAN's electronic states, and only rVV10 has long-range dispersion. Nothing relaxes, so it's more than a desorption energy.", "eV": {"r²SCAN": 7.57, "r²SCAN+rVV10": 8.04, "PBEsol": 8.97, "RPBE": 6.95}, "the_methods": "agree that it costs energy", "spread_eV": 2.02, "spread_%_of_r²SCAN's": 26.7, "moments_in_r²SCAN_μB": {"free MoCl": 5, "the slab that is left": 0.0}}, "trials_in_r²SCAN": [{"kick_eV": 7.803, "outcome": "MoCl comes clear, but would fall back", "after_fs": 427, "steps_calculated": 104, "highest_rise_of_the_group's_centre_Å": 4.3, "kinetic_energy_along_the_normal_eV": 0.0, "binding_that_remains_eV": 0.2, "spare_eV": -0.05, "gained_by_changes_of_spin_state_eV": 0.03, "drift_of_the_total_energy_%_of_the_kick": -1.9}, {"kick_eV": 8.232, "outcome": "MoCl leaves", "after_fs": 305, "steps_calculated": 78, "highest_rise_of_the_group's_centre_Å": 4.64, "kinetic_energy_along_the_normal_eV": 0.3, "binding_that_remains_eV": 0.14, "spare_eV": 0.32, "gained_by_changes_of_spin_state_eV": 0.03, "drift_of_the_total_energy_%_of_the_kick": -1.8}, {"kick_eV": 10.89, "outcome": "MoCl leaves", "after_fs": 176, "steps_calculated": 63, "highest_rise_of_the_group's_centre_Å": 4.79, "kinetic_energy_along_the_normal_eV": 3.13, "binding_that_remains_eV": 0.15, "spare_eV": 3.05, "drift_of_the_total_energy_%_of_the_kick": -0.7}], "the_slowest_flight_that_left": {"about": "In r²SCAN, after the kick of 8.232 eV. The rise, the kinetic energy and the pull are along the normal, for the centre of mass of the kicked atoms with any ligands that hung on them, less any that have broken away. Their moment is that within the PAW spheres, which hold only part of it.", "columns": ["fs", "rise_Å", "kinetic_energy_eV", "the_cell's_potential_energy_eV", "pull_back_eV_per_Å", "moment_μB"], "rows": [[15.9, 0.53, 6.86, 1.35, 3.97, 0.0], [33.59, 1.06, 5.11, 2.94, 2.94, 2.67], [53.54, 1.56, 3.8, 4.09, 2.27, 3.22], [76.5, 2.07, 2.79, 5.02, 1.76, 3.54], [101.5, 2.53, 2.04, 5.71, 1.47, 3.81], [131.0, 3.0, 1.42, 6.26, 1.24, 3.94], [171.19, 3.51, 0.87, 6.69, 0.88, 3.94], [220.31, 4.0, 0.51, 7.0, 0.59, 4.06], [287.29, 4.52, 0.33, 6.95, 0.21, 4.02]], "hardest_pull_eV_per_Å": 4.13, "at_a_rise_of_Å": 0.62, "as_MoCl_comes_clear": {"angle_from_the_normal_deg": 38, "kinetic_energy_of_its_sideways_motion_eV": 0.18, "kinetic_energy_of_its_rotation_and_vibration_eV": 0.23, "kinetic_energy_of_the_slab_eV": 0.35, "largest_move_of_an_atom_of_the_slab_Å": 0.28}}, "tests_of_the_method": {"The frozen removal energy in r²SCAN on a shifted 4×4 mesh": {"eV": 7.62, "difference_eV": 0.05, "difference_%": 0.7}}, "structure": {"about": "In Å, with atoms counted from 0.", "cell": [[8.893, 0.0, 0.0], [0.0, 8.893, 0.0], [0.0, 0.0, 25.5]], "symbols": ["Mo", "Mo", "Mo", "Mo", "Mo", "Mo", "Mo", "Mo", "Mo", "Mo", "Mo", "Mo", "Mo", "Mo", "Mo", "Mo", "Mo", "Mo", "Mo", "Mo", "Mo", "Mo", "Mo", "Mo", "Mo", "Mo", "Mo", "Mo", "Mo", "Mo", "Mo", "Mo", "Mo", "Mo", "Mo", "Mo", "Mo", "Mo", "Mo", "Mo", "Mo", "Mo", "Mo", "Mo", "Mo", "Mo", "Mo", "Mo", "Mo", "Mo", "Mo", "Mo", "Mo", "Mo", "Mo", "Mo", "Cl"], "positions": [[0.0, 2.223, 2.0], [2.223, 4.446, 2.0], [0.0, 6.67, 2.0], [2.223, 0.0, 2.0], [4.446, 2.223, 2.0], [6.67, 4.446, 2.0], [4.446, 6.67, 2.0], [6.67, 0.0, 2.0], [0.0, 0.0, 3.572], [2.223, 2.223, 3.572], [0.0, 4.446, 3.572], [2.223, 6.67, 3.572], [4.446, 0.0, 3.572], [6.67, 2.223, 3.572], [4.446, 4.446, 3.572], [6.67, 6.67, 3.572], [0.001, 6.663, 5.115], [2.224, 0.005, 5.114], [-0.001, 2.221, 5.111], [2.223, 4.451, 5.124], [4.446, 6.665, 5.124], [6.67, 0.002, 5.111], [4.446, 2.218, 5.114], [6.669, 4.453, 5.115], [-0.002, 4.446, 6.702], [2.22, 6.671, 6.693], [-0.001, 0.002, 6.705], [2.223, 2.223, 6.695], [4.449, 4.445, 6.692], [6.671, 6.67, 6.702], [4.447, 0.001, 6.695], [6.671, 2.221, 6.705], [0.003, 2.226, 8.252], [2.223, 4.446, 8.265], [-0.001, 6.671, 8.255], [2.222, 0.003, 8.25], [4.447, 2.221, 8.25], [6.67, 4.445, 8.255], [4.447, 6.67, 8.265], [6.666, -0.003, 8.252], [-0.003, 0.006, 9.837], [2.226, 2.23, 9.844], [-0.003, 4.412, 9.854], [2.214, 6.687, 9.837], [4.443, -0.007, 9.843], [6.673, 2.218, 9.837], [4.455, 4.428, 9.837], [6.672, 6.704, 9.854], [0.019, 6.375, 11.271], [2.269, 0.255, 11.278], [-0.035, 1.931, 11.356], [2.267, 4.711, 11.282], [4.403, 6.404, 11.282], [6.704, 0.293, 11.355], [4.401, 1.969, 11.278], [6.651, 4.741, 11.271], [7.78, 1.113, 13.461]], "held_atoms": [0, 1, 2, 3, 4, 5, 6, 7, 8, 9, 10, 11, 12, 13, 14, 15], "kicked_atoms": [50, 56], "direction_of_the_kick": [0, 0, 1], "moves_of_over_0.2_Å_by_the_end_of_the_trial_at_8.232_eV": {"Mo 50": [-0.77, -1.68, 4.74], "Mo 53": [-0.03, -0.23, -0.16], "Mo 54": [0.11, 0.26, -0.05], "Cl 56": [1.29, 0.5, 4.36]}}, "run_times": ["r²SCAN relaxation in VASP (57 atoms): 2,261 s on 32 vCPUs (Intel Xeon).", "single point in VASP (r²SCAN), 7 runs (55 to 57 atoms): 233 to 1,322 s each on 32 vCPUs (AMD EPYC, Intel Xeon).", "single points of a free atom or molecule in VASP, in several spin states (r²SCAN), 4 runs (2 atoms): 205 to 464 s each on 16 vCPUs (AMD EPYC, Intel Xeon).", "a leg of a r²SCAN trajectory in VASP, 13 runs (57 atoms): 1,796 to 9,113 s each on 32 vCPUs (AMD EPYC, Intel Xeon).", "single points in VASP (r²SCAN, r²SCAN+rVV10, PBEsol, RPBE), 2 runs (55 to 57 atoms): 359 to 361 s each on 32 vCPUs (AMD EPYC).", "single points of a free atom or molecule in VASP, in several spin states (r²SCAN, r²SCAN+rVV10, PBEsol, RPBE) (2 atoms): 395 s on 16 vCPUs (AMD EPYC).", "r²SCAN single point in VASP, with Bader's charges by critic2 (57 atoms): 510 s on 32 vCPUs (Intel Xeon)."]}